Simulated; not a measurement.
{"series": "Binding of C₆H₆NO₆³⁻, to give M(III) with 1 × nitrilotriacetate, at a net charge of 0", "what_changes": "the element M", "about": "These values are gathered from the members' own records, and the series may have further members that aren't given here. A pair of members is compared in the methods that have both. The methods disagree on it if two put it in opposite orders, each by more than any stated margin, and it's otherwise too close to tell if one is within that margin. Signs are counted likewise. A percentage is null where the mean size is within the margin. Agreement between methods doesn't show that they're right.", "quantities": [{"quantity": "log₁₀ K of binding, with 12 outer waters", "methods_and_checks": ["Single points in def2-TZVPD and SMD water, with any CCSD(T) in a local approximation (DLPNO) and near its basis limit, on B3LYP-D4's structures and vibrations of the lowest forms that a learned potential proposed, at 25 °C. Any CCSD(T) has ωB97M-V's outer waters. All methods share their arrangements, which scatter by about 6 kJ/mol a solute, so small differences between members may be chance. Against 553 binding constants that were measured, or follow from measured constants, ωB97M-V's values with 12 outer waters were 2.5 powers of ten off on average (50% of their mean size), with a mean error of +1.8. The other methods' average misses were: PBE0-D3(BJ) 3.3, r²SCAN-D4 2.9, CCSD(T) 2.5 (on 131). Between like-charged cases that differ only in the ion or the ligand, the 2741 changes were off by 67% of their measured mean size, and 92% of the 1754 of a power of ten or more had the right sign. Within one oxidation state, the 2708 changes were off by 67% of their measured mean size, and 92% of the 1736 of a power of ten or more had the right sign. The check of ωB97M-V, whose marks were 2 powers of ten, 50% and 85%, was missed."], "members": [{"member": "Al", "note": "[Al(H₂O)₆]³⁺ + C₆H₆NO₆³⁻ ⇌ [Al(C₆H₆NO₆)(H₂O)₂] + 4 H₂O.", "ωB97M-V": 22.7, "PBE0-D3(BJ)": 26.2, "r²SCAN-D4": 23.5}, {"member": "Fe", "note": "[Fe(H₂O)₆]³⁺ + C₆H₆NO₆³⁻ ⇌ [Fe(C₆H₆NO₆)(H₂O)₂] + 4 H₂O.", "ωB97M-V": 23.9, "PBE0-D3(BJ)": 27.3, "r²SCAN-D4": 26.5}, {"member": "Ga", "note": "[Ga(H₂O)₆]³⁺ + C₆H₆NO₆³⁻ ⇌ [Ga(C₆H₆NO₆)(H₂O)₂] + 4 H₂O.", "ωB97M-V": 25.7, "PBE0-D3(BJ)": 28.5, "r²SCAN-D4": 26.6}, {"member": "Ru", "note": "[Ru(H₂O)₆]³⁺ + C₆H₆NO₆³⁻ ⇌ [Ru(C₆H₆NO₆)(H₂O)₂] + 4 H₂O.", "ωB97M-V": 26.6, "PBE0-D3(BJ)": 29.6, "r²SCAN-D4": 29.7}, {"member": "In", "note": "[In(H₂O)₆]³⁺ + C₆H₆NO₆³⁻ ⇌ [In(C₆H₆NO₆)(H₂O)₃] + 3 H₂O.", "ωB97M-V": 24.0, "PBE0-D3(BJ)": 23.0, "r²SCAN-D4": 23.7}, {"member": "Ce", "note": "[Ce(H₂O)₈]³⁺ + C₆H₆NO₆³⁻ ⇌ [Ce(C₆H₆NO₆)(H₂O)₅] + 3 H₂O.", "ωB97M-V": 15.7, "PBE0-D3(BJ)": 16.1, "r²SCAN-D4": 17.1}], "agreement": {"margin": 0.5, "all methods": {"on_each_member's_sign": {"agree": 6, "disagree": 0}, "on_each_pair's_order": {"agree": 12, "disagree": 1, "too_close_to_tell": 2}}, "PBE0-D3(BJ) against ωB97M-V": {"on_each_member's_sign": {"agree": 6, "disagree": 0}, "on_each_pair's_order": {"agree": 13, "disagree": 1, "too_close_to_tell": 1}, "mean_difference": 2.02, "mean_absolute_difference_as_percent_of_the_mean_size": 10.2, "mean_absolute_difference_in_changes_between_members_as_percent_of_their_mean_size": 49.8}, "r²SCAN-D4 against ωB97M-V": {"on_each_member's_sign": {"agree": 6, "disagree": 0}, "on_each_pair's_order": {"agree": 12, "disagree": 0, "too_close_to_tell": 3}, "mean_difference": 1.42, "mean_absolute_difference_as_percent_of_the_mean_size": 6.6, "mean_absolute_difference_in_changes_between_members_as_percent_of_their_mean_size": 36.0}}}, {"quantity": "log₁₀ K of binding, with no outer waters", "methods_and_checks": ["Single points in def2-TZVPD and SMD water, with any CCSD(T) in a local approximation (DLPNO) and near its basis limit, on B3LYP-D4's structures and vibrations of the lowest forms that a learned potential proposed, at 25 °C. Each species' form was chosen by ωB97M-V, allowing for outer waters, and so needn't be its lowest without them, or in another method. Against 553 binding constants that were measured, or follow from measured constants, ωB97M-V's values with no outer waters were 9.3 powers of ten off on average (185% of their mean size), with a mean error of +9.3. The other methods' average misses were: PBE0-D3(BJ) 10.0, r²SCAN-D4 10.1, LC-ωPBE-D3(BJ) 10.4, CCSD(T) 9.1 (on 188). Between like-charged cases that differ only in the ion or the ligand, the 2741 changes were off by 121% of their measured mean size, and 93% of the 1754 of a power of ten or more had the right sign. Within one oxidation state, the 2708 changes were off by 120% of their measured mean size, and 93% of the 1736 of a power of ten or more had the right sign. The check of ωB97M-V, whose marks were 2 powers of ten, 50% and 85%, was missed."], "members": [{"member": "Al", "note": "[Al(H₂O)₆]³⁺ + C₆H₆NO₆³⁻ ⇌ [Al(C₆H₆NO₆)(H₂O)₂] + 4 H₂O.", "ωB97M-V": 46.5, "PBE0-D3(BJ)": 47.4, "r²SCAN-D4": 44.9, "LC-ωPBE-D3(BJ)": 49.3}, {"member": "Fe", "note": "[Fe(H₂O)₆]³⁺ + C₆H₆NO₆³⁻ ⇌ [Fe(C₆H₆NO₆)(H₂O)₂] + 4 H₂O.", "ωB97M-V": 50.3, "PBE0-D3(BJ)": 52.5, "r²SCAN-D4": 52.6, "LC-ωPBE-D3(BJ)": 53.7}, {"member": "Ga", "note": "[Ga(H₂O)₆]³⁺ + C₆H₆NO₆³⁻ ⇌ [Ga(C₆H₆NO₆)(H₂O)₂] + 4 H₂O.", "ωB97M-V": 49.1, "PBE0-D3(BJ)": 50.1, "r²SCAN-D4": 48.4, "LC-ωPBE-D3(BJ)": 51.8}, {"member": "Ru", "note": "[Ru(H₂O)₆]³⁺ + C₆H₆NO₆³⁻ ⇌ [Ru(C₆H₆NO₆)(H₂O)₂] + 4 H₂O.", "ωB97M-V": 55.6, "PBE0-D3(BJ)": 58.0, "r²SCAN-D4": 58.6, "LC-ωPBE-D3(BJ)": 57.6}, {"member": "In", "note": "[In(H₂O)₆]³⁺ + C₆H₆NO₆³⁻ ⇌ [In(C₆H₆NO₆)(H₂O)₃] + 3 H₂O.", "ωB97M-V": 43.6, "PBE0-D3(BJ)": 43.6, "r²SCAN-D4": 43.8, "LC-ωPBE-D3(BJ)": 44.5}, {"member": "Ce", "note": "[Ce(H₂O)₈]³⁺ + C₆H₆NO₆³⁻ ⇌ [Ce(C₆H₆NO₆)(H₂O)₅] + 3 H₂O.", "ωB97M-V": 29.3, "PBE0-D3(BJ)": 29.1, "r²SCAN-D4": 29.5, "LC-ωPBE-D3(BJ)": 29.9}], "agreement": {"margin": 0.5, "all methods": {"on_each_member's_sign": {"agree": 6, "disagree": 0}, "on_each_pair's_order": {"agree": 15, "disagree": 0}}, "PBE0-D3(BJ) against ωB97M-V": {"on_each_member's_sign": {"agree": 6, "disagree": 0}, "on_each_pair's_order": {"agree": 15, "disagree": 0}, "mean_difference": 1.05, "mean_absolute_difference_as_percent_of_the_mean_size": 2.4, "mean_absolute_difference_in_changes_between_members_as_percent_of_their_mean_size": 12.8}, "r²SCAN-D4 against ωB97M-V": {"on_each_member's_sign": {"agree": 6, "disagree": 0}, "on_each_pair's_order": {"agree": 15, "disagree": 0}, "mean_difference": 0.567, "mean_absolute_difference_as_percent_of_the_mean_size": 2.9, "mean_absolute_difference_in_changes_between_members_as_percent_of_their_mean_size": 20.8}, "LC-ωPBE-D3(BJ) against ωB97M-V": {"on_each_member's_sign": {"agree": 6, "disagree": 0}, "on_each_pair's_order": {"agree": 15, "disagree": 0}, "mean_difference": 2.07, "mean_absolute_difference_as_percent_of_the_mean_size": 4.5, "mean_absolute_difference_in_changes_between_members_as_percent_of_their_mean_size": 13.2}}}, {"quantity": "the product's shortest bond from the centre to that ligand, in Å", "methods_and_checks": ["B3LYP-D4 in C-PCM water, with no outer waters. Each species' form was chosen by ωB97M-V, allowing for outer waters, and so needn't be its lowest without them, or in another method."], "members": [{"member": "Al", "note": "In [Al(C₆H₆NO₆)(H₂O)₂].", "B3LYP-D4": 1.857}, {"member": "Fe", "note": "In [Fe(C₆H₆NO₆)(H₂O)₂].", "B3LYP-D4": 1.969}, {"member": "Ga", "note": "In [Ga(C₆H₆NO₆)(H₂O)₂].", "B3LYP-D4": 1.95}, {"member": "Ru", "note": "In [Ru(C₆H₆NO₆)(H₂O)₂].", "B3LYP-D4": 1.973}, {"member": "In", "note": "In [In(C₆H₆NO₆)(H₂O)₃].", "B3LYP-D4": 2.187}, {"member": "Ce", "note": "In [Ce(C₆H₆NO₆)(H₂O)₅].", "B3LYP-D4": 2.452}]}]}